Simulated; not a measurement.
{"formula": "C26H48N2O4", "space_group": "P-1", "property": "electric field gradients and quadrupole couplings", "method": {"name": "r²SCAN+rVV10", "program": "dft", "known_error": "In our tests on 74 crystals, 83 quadrupole couplings of various elements lay typically 10% from the measured ones, and within 25% four times in five, though small ones can be far off."}, "notes": ["The gradients are for atoms at rest. Vzz is the tensor's principal value of largest size. A coupling is the size of eQVzz/h, for the isotope's tabulated quadrupole moment Q (Stone, IAEA, INDC(NDS)-0833, 2021). A site's number counts its element's sites in the structure's order.", "Our tests had no ²H, and no ¹⁴N in a molecule. Where water or a CH₃, NH₃ or NH₄ group turns, a measured coupling is an average, and can be far smaller.", "The remaining notes are on the crystal's structure and ground state.", "In a crystal of molecules, the gap in r²SCAN+rVV10 was typically 35 to 45% narrower than by G₀W₀ in our tests."], "caution": "Some of these results are doubtful; see the notes after them.", "values": {"sites": {"C1": {"Vzz_1e21_V_per_m2": -0.25, "asymmetry": 0.47}, "C2": {"Vzz_1e21_V_per_m2": -0.31, "asymmetry": 0.16}, "C3": {"Vzz_1e21_V_per_m2": 4.02, "asymmetry": 0.82}, "C4": {"Vzz_1e21_V_per_m2": -0.32, "asymmetry": 0.2}, "C5": {"Vzz_1e21_V_per_m2": -0.29, "asymmetry": 0.19}, "C6": {"Vzz_1e21_V_per_m2": -0.34, "asymmetry": 0.66}, "C7": {"Vzz_1e21_V_per_m2": 0.38, "asymmetry": 0.13}, "C8": {"Vzz_1e21_V_per_m2": 0.57, "asymmetry": 0.91}, "C9": {"Vzz_1e21_V_per_m2": 3.33, "asymmetry": 0.76}, "C10": {"Vzz_1e21_V_per_m2": 0.66, "asymmetry": 0.22}, "C11": {"Vzz_1e21_V_per_m2": -0.39, "asymmetry": 0.2}, "C12": {"Vzz_1e21_V_per_m2": -0.31, "asymmetry": 0.75}, "C13": {"Vzz_1e21_V_per_m2": 3.26, "asymmetry": 0.69}, "H1": {"Vzz_1e21_V_per_m2": 2.05, "asymmetry": 0.17, "isotope": "2H", "quadrupole_coupling_size_MHz": 0.142, "highest_NQR_line_MHz": 0.112}, "H2": {"Vzz_1e21_V_per_m2": 2.71, "asymmetry": 0.03, "isotope": "2H", "quadrupole_coupling_size_MHz": 0.187, "highest_NQR_line_MHz": 0.142}, "H3": {"Vzz_1e21_V_per_m2": 2.7, "asymmetry": 0.02, "isotope": "2H", "quadrupole_coupling_size_MHz": 0.187, "highest_NQR_line_MHz": 0.141}, "H4": {"Vzz_1e21_V_per_m2": 2.73, "asymmetry": 0.02, "isotope": "2H", "quadrupole_coupling_size_MHz": 0.189, "highest_NQR_line_MHz": 0.143}, "H5": {"Vzz_1e21_V_per_m2": 2.72, "asymmetry": 0.02, "isotope": "2H", "quadrupole_coupling_size_MHz": 0.188, "highest_NQR_line_MHz": 0.142}, "H6": {"Vzz_1e21_V_per_m2": 2.82, "asymmetry": 0.02, "isotope": "2H", "quadrupole_coupling_size_MHz": 0.195, "highest_NQR_line_MHz": 0.147}, "H7": {"Vzz_1e21_V_per_m2": 2.76, "asymmetry": 0.02, "isotope": "2H", "quadrupole_coupling_size_MHz": 0.191, "highest_NQR_line_MHz": 0.144}, "H8": {"Vzz_1e21_V_per_m2": 2.7, "asymmetry": 0.02, "isotope": "2H", "quadrupole_coupling_size_MHz": 0.187, "highest_NQR_line_MHz": 0.141}, "H9": {"Vzz_1e21_V_per_m2": 2.72, "asymmetry": 0.03, "isotope": "2H", "quadrupole_coupling_size_MHz": 0.188, "highest_NQR_line_MHz": 0.142}, "H10": {"Vzz_1e21_V_per_m2": 2.62, "asymmetry": 0.08, "isotope": "2H", "quadrupole_coupling_size_MHz": 0.181, "highest_NQR_line_MHz": 0.139}, "H11": {"Vzz_1e21_V_per_m2": 2.71, "asymmetry": 0.03, "isotope": "2H", "quadrupole_coupling_size_MHz": 0.187, "highest_NQR_line_MHz": 0.142}, "H12": {"Vzz_1e21_V_per_m2": 2.74, "asymmetry": 0.02, "isotope": "2H", "quadrupole_coupling_size_MHz": 0.189, "highest_NQR_line_MHz": 0.143}, "H13": {"Vzz_1e21_V_per_m2": 2.69, "asymmetry": 0.02, "isotope": "2H", "quadrupole_coupling_size_MHz": 0.186, "highest_NQR_line_MHz": 0.14}, "H14": {"Vzz_1e21_V_per_m2": 2.79, "asymmetry": 0.02, "isotope": "2H", "quadrupole_coupling_size_MHz": 0.193, "highest_NQR_line_MHz": 0.145}, "H15": {"Vzz_1e21_V_per_m2": 2.82, "asymmetry": 0.02, "isotope": "2H", "quadrupole_coupling_size_MHz": 0.195, "highest_NQR_line_MHz": 0.147}, "H16": {"Vzz_1e21_V_per_m2": 2.73, "asymmetry": 0.04, "isotope": "2H", "quadrupole_coupling_size_MHz": 0.189, "highest_NQR_line_MHz": 0.144}, "H17": {"Vzz_1e21_V_per_m2": 2.71, "asymmetry": 0.02, "isotope": "2H", "quadrupole_coupling_size_MHz": 0.187, "highest_NQR_line_MHz": 0.142}, "H18": {"Vzz_1e21_V_per_m2": 2.72, "asymmetry": 0.03, "isotope": "2H", "quadrupole_coupling_size_MHz": 0.188, "highest_NQR_line_MHz": 0.142}, "H19": {"Vzz_1e21_V_per_m2": 2.71, "asymmetry": 0.02, "isotope": "2H", "quadrupole_coupling_size_MHz": 0.187, "highest_NQR_line_MHz": 0.141}, "H20": {"Vzz_1e21_V_per_m2": 2.73, "asymmetry": 0.03, "isotope": "2H", "quadrupole_coupling_size_MHz": 0.189, "highest_NQR_line_MHz": 0.143}, "H21": {"Vzz_1e21_V_per_m2": 2.77, "asymmetry": 0.06, "isotope": "2H", "quadrupole_coupling_size_MHz": 0.191, "highest_NQR_line_MHz": 0.146}, "H22": {"Vzz_1e21_V_per_m2": 2.71, "asymmetry": 0.03, "isotope": "2H", "quadrupole_coupling_size_MHz": 0.187, "highest_NQR_line_MHz": 0.142}, "H23": {"Vzz_1e21_V_per_m2": 2.8, "asymmetry": 0.02, "isotope": "2H", "quadrupole_coupling_size_MHz": 0.194, "highest_NQR_line_MHz": 0.146}, "H24": {"Vzz_1e21_V_per_m2": 2.64, "asymmetry": 0.04, "isotope": "2H", "quadrupole_coupling_size_MHz": 0.182, "highest_NQR_line_MHz": 0.138}, "O1": {"Vzz_1e21_V_per_m2": -14.7, "asymmetry": 0.09, "isotope": "17O", "quadrupole_coupling_size_MHz": 9.11, "highest_NQR_line_MHz": 2.73}, "O2": {"Vzz_1e21_V_per_m2": 12.2, "asymmetry": 0.16, "isotope": "17O", "quadrupole_coupling_size_MHz": 7.55, "highest_NQR_line_MHz": 2.25}, "N": {"Vzz_1e21_V_per_m2": -9.15, "asymmetry": 0.46, "Vzz_axis": "at 59° to its shortest bond (to C)", "isotope": "14N", "quadrupole_coupling_size_MHz": 4.52, "highest_NQR_line_MHz": 3.91}}}, "structure": {"cell": {"a": 5.388, "b": 6.745, "c": 17.845, "alpha": 92.46, "beta": 90.58, "gamma": 104.77}, "sites": [["C", "2i", 0.0339, 0.1729, 0.364], ["C", "2i", 0.0501, 0.3996, 0.3798], ["C", "2i", 0.1092, 0.0288, 0.125], ["C", "2i", 0.186, 0.9353, 0.6893], ["C", "2i", 0.2021, 0.1623, 0.7043], ["C", "2i", 0.2757, 0.5056, 0.4315], ["C", "2i", 0.3014, 0.7341, 0.4458], ["C", "2i", 0.3301, 0.3829, 0.1827], ["C", "2i", 0.3216, 0.5911, 0.9763], ["C", "2i", 0.3319, 0.1593, 0.1705], ["C", "2i", 0.4225, 0.2713, 0.7575], ["C", "2i", 0.4341, 0.4976, 0.7719], ["C", "2i", 0.4567, 0.2978, 0.9859], ["H", "2i", 0.0321, 0.2473, 0.9149], ["H", "2i", 0.0145, 0.0943, 0.4171], ["H", "2i", 0.0206, 0.1795, 0.7277], ["H", "2i", 0.0652, 0.4779, 0.3268], ["H", "2i", 0.1295, 0.5843, 0.5953], ["H", "2i", 0.1283, 0.7613, 0.4711], ["H", "2i", 0.1557, 0.3934, 0.2118], ["H", "2i", 0.1672, 0.8582, 0.7426], ["H", "2i", 0.2165, 0.1574, 0.3408], ["H", "2i", 0.179, 0.6654, 0.9561], ["H", "2i", 0.2217, 0.2391, 0.6509], ["H", "2i", 0.2566, 0.4292, 0.4848], ["H", "2i", 0.2597, 0.5118, 0.8007], ["H", "2i", 0.3198, 0.4525, 0.1289], ["H", "2i", 0.3301, 0.8148, 0.3935], ["H", "2i", 0.3337, 0.0868, 0.2242], ["H", "2i", 0.3675, 0.9187, 0.6656], ["H", "2i", 0.3949, 0.7432, 0.2659], ["H", "2i", 0.4053, 0.1948, 0.8109], ["H", "2i", 0.4529, 0.4826, 0.4071], ["H", "2i", 0.4178, 0.134, 0.9731], ["H", "2i", 0.4299, 0.5695, 0.7181], ["H", "2i", 0.4636, 0.8047, 0.4837], ["H", "2i", 0.5089, 0.1438, 0.1437], ["O", "2i", 0.067, 0.9093, 0.9006], ["O", "2i", 0.1237, 0.8362, 0.1156], ["N", "2i", 0.28, 0.3892, 0.9625]], "relaxed_in": "r²SCAN+rVV10", "starting_structure": "a measured one from the Crystallography Open Database"}, "ground_state": {"method": "r²SCAN+rVV10", "program": "dft", "energy_above_hull_meV_per_atom": 82, "magnetic_order": "none"}, "notes_on_the_results": {"notes": ["By Löwdin's projections, N's p orbital along the axis of Vzz holds 1.56 electrons, and the two across it 1.15 each on average. These counts move charge from anions to cations, so they compare only between sites with like neighbours, and to about 0.03 electron. In our tests such counts followed large changes of a gradient, but not always those of about 10%.", "Where the asymmetry is near 1, Vzz's sign and axis say little.", "The remaining notes are on the crystal's structure and ground state.", "Its volume ends 9% smaller than in the measured structure from which it began. The calculation leaves out thermal and zero-point expansion."]}, "run_times": {"this_property": ["r²SCAN+rVV10 single point with electric field gradients (80 atoms, 70 k-points): 26 s on 16 vCPUs (AMD EPYC).", "r²SCAN+rVV10 single point (80 atoms, 70 k-points): 45 s on 16 vCPUs (AMD EPYC).", "Together these used 19 vCPU-minutes."]}}